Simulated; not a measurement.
{"formula": "TbFe2Si2", "space_group": "I4/mmm", "property": "surface energy and work function", "of": {"face": "(0 0 1)", "termination": "half a plane of Tb, with Si at 1.20 Å beneath it as cut"}, "method": {"name": "r²SCAN on a slab", "program": "our DFT code", "known_error": "In our r²SCAN tests on four faces of Fe and Ni, work functions were 0.25 to 1.0 eV too low, and Fe's mean surface energy matched measurement; other magnets' are untested."}, "notes": ["The slab was started in the crystal's magnetic order, and no other was tried at the face.", "The surface stress is rough: in our test on one face of a metal, it went from 0.8 to 1.9 N/m with the mesh and the thickness.", "The moments are sizes, for each element's outermost atoms, however deep those lie. Each is within a sphere whose radius is about 0.4 of its atom's shortest bond, so a change in that bond at the face changes the value by that alone.", "The cut leaves half of one plane on each side, and a face that ends in a whole plane can have very different values.", "The cut breaks 26.7 Tb–Fe (3.25 Å), 26.7 Tb–Si (2.99 Å) and 6.7 Si–Si (2.39 Å) bonds per nm², for the two new faces together.", "The slab is bare and stoichiometric. A learned potential (PET-OMat) chose its cut and starting positions, from which r²SCAN relaxed it. A reconstruction may have been missed, and no other thickness was tried.", "The remaining notes are on the crystal's structure and ground state.", "Tb is calculated as trivalent, with its 4f electrons held in the core, so their moment and levels are left out. Its PAW file is pslibrary's, regenerated with an added f projector that was set by agreement with VASP.", "r²SCAN can give a metal moments that are too large, or that the real one lacks, and can choose the wrong order."], "values": {"surface_energy_J_per_m2": 2.11, "work_function_eV": 2.48, "tensile_surface_stress_averaged_over_directions_N_per_m": 1.8, "outer_atoms_move_out_from_slab_middle_A": {"Tb": -0.25}, "moment_within_spheres_of_topmost_atoms_μB": {"Fe": 2.56}, "their_moment_within_spheres_in_the_crystal_μB": {"Fe": 2.61}}, "structure": {"cell": {"a": 3.87, "c": 10.448}, "sites": [["Tb", "2a", 0, 0, 0], ["Fe", "4d", 0, 0.5, 0.25], ["Si", "4e", 0, 0, 0.3855]], "relaxed_in": "r²SCAN", "starting_structure": "a calculated one from the Materials Project", "slab": {"atoms": 30, "thickness_A": 15.7, "surface_cell": {"a": 5.47, "b": 5.47, "gamma": 90.0}}}, "ground_state": {"method": "r²SCAN", "program": "our DFT code", "energy_above_hull_meV_per_atom": 0, "magnetic_order_without_4f_moments": "ferromagnetic"}, "notes_on_the_results": {"notes": ["Another cut of this face gives 2.0 J/m², as the mean of its two sides."]}, "run_times": {"this_property": ["The learned potential PET-OMat, first guess at the structure, which DFT may not use (5 atoms): 14 s on 4 vCPUs (AMD EPYC).", "The learned potential PET-OMat, screening and relaxations of candidate slabs, 3 runs (at most 96 atoms): from 30 s (1 face) to 2.2 min (12 faces) on 16 vCPUs (AMD EPYC), summing to 3.4 min.", "Our DFT code, r²SCAN relaxation in a fixed cell, 5 runs (spin-polarised, cell with vacuum): from 35 s (15 atoms, 100 k-points, 5 steps) to 2.1 min (25 atoms, 50 k-points, 6 steps) on 16 vCPUs (AMD EPYC), summing to 7.0 min.", "Our DFT code, r²SCAN single point, 8 runs (spin-polarised): from 25 s (10 atoms, 1,260 k-points) to 2.4 min (30 atoms, 70 k-points, cell with vacuum) on 16 vCPUs (AMD EPYC), summing to 9.6 min.", "Our DFT code, r²SCAN single point, 2 runs (5 atoms, 2,548 k-points, spin-polarised): 53 s to 1.9 min each on 4 vCPUs (AMD EPYC).", "Together these used 5.5 vCPU-hours.", "These runs were for 5 cuts of its faces together."]}}